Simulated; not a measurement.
{"formula": "K6Fe2O5", "space_group": "Cm", "property": "altermagnetism and spin splitting", "method": {"name": "r²SCAN+U (U = 2.5 eV on Fe)", "program": "dft", "known_error": "Its classing of a given order agreed with a second analysis for all 137 antiferromagnets in our tests, so it is as sure as the calculated order and structure."}, "notes": ["The remaining notes are on the crystal's structure and ground state.", "In our tests on oxides, the gap in r²SCAN with a U missed measured ones by 0.5 eV on average, and was about as often too wide as too narrow.", "r²SCAN+U can choose the wrong magnetic order, or give one to a crystal that really has none."], "caution": "The crystal's structure or ground state is in some doubt; see the notes after the results.", "values": {"is_altermagnet": false, "largest_spin_moment_within_a_sphere_μB": 3.23}, "structure": {"cell": {"a": 6.878, "b": 11.4, "c": 6.635, "beta": 92.78}, "sites": [["K", "2a", 0, 0, 0], ["K", "2a", 0.2858, 0, 0.6591], ["K", "4b", 0.1375, 0.2903, 0.8235], ["K", "4b", 0.1408, 0.2587, 0.3307], ["Fe", "2a", 0.43, 0, 0.1606], ["Fe", "2a", 0.8309, 0, 0.5238], ["O", "2a", 0.5731, 0, 0.4115], ["O", "4b", 0.3378, 0.1401, 0.0484], ["O", "4b", 0.4466, 0.3593, 0.6016]], "relaxed_in": "r²SCAN+U (U = 2.5 eV on Fe)", "starting_structure": "a calculated one from the Materials Project"}, "ground_state": {"method": "r²SCAN+U", "program": "dft", "energy_above_hull_meV_per_atom": 5, "magnetic_order": "antiferromagnetic"}, "notes_on_the_results": {"notes": ["In the calculated order, spins are opposed in all of the Fe1–Fe2 pairs at 3.57 Å and in all at 4.87 Å. An element's sites are numbered as they come in the structure. The real crystal's pattern can be another.", "It isn't an altermagnet, since a translation takes one spin's atoms to the other's, which makes the two spins' bands the same at every k-point. None of the orders that were searched is one.", "The remaining notes are on the crystal's structure and ground state.", "The lowest calculated mixture of competing phases rests on the fitted energy of Fe, with which that metal's compounds are usually off by 0.1 eV for each of its atoms, and seldom by over 0.3. Alloys and other metal-rich compounds of Fe are left out in r²SCAN+U, and one of them might lower the mixture."]}}